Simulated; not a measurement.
{"formula": "SrTi2Sb2O", "space_group": "P4/mmm", "property": "magnetic moments under pressure", "method": {"name": "r²SCAN, from cells of slightly less and more volume with the shape and atoms relaxed, at 0 K", "program": "dft", "known_error": "In our tests of r²SCAN on three strongly magnetic metals, the net moment's fall with pressure was within 12% of the measured one in two of them, but three times too small in YFe₂, and in 29 crystals whose d ln m/d ln V was 1 or more, another meta-GGA found no magnetic order in half, and typically differed by a factor of two in the rest."}, "notes": ["The values leave out spin–orbit coupling.", "The remaining notes are on the crystal's structure and ground state.", "r²SCAN can give a metal moments that are too large, or that the real one lacks, and can choose the wrong order."], "caution": "Some of these results are doubtful; see the notes after them.", "structure": {"cell": {"a": 4.089, "c": 7.959}, "sites": [["Sr", "1a", 0, 0, 0], ["Ti", "2e", 0, 0.5, 0.5], ["Sb", "2h", 0.5, 0.5, 0.2455], ["O", "1b", 0, 0, 0.5]], "relaxed_in": "r²SCAN", "starting_structure": "a calculated one, made by putting other elements into a structure from the Materials Project or the Crystallography Open Database and relaxing it with the learned potential PET-OMat"}, "values": {"log_moment_slope_with_log_volume": 1.49, "hydrostatic_bulk_modulus_GPa": 68.1}, "ground_state": {"method": "r²SCAN", "program": "dft", "energy_above_hull_meV_per_atom": 0, "magnetic_order": "antiferromagnetic"}, "notes_on_the_results": {"notes": ["With 2% less and more volume (steps of 0.02 in ln V), and the shape and atoms relaxed, in the same magnetic order, the pressure changes by +1.40 and −1.32 GPa, which is a bulk modulus of 68.1 GPa. Each 1% of volume changes a by 0.21% and c by 0.58%.", "The integral of the spin density's size, which is 0.28 μB per atom, changes by −2.96% when squeezed and by +3.00% when stretched, so d ln m/d ln V is 1.49.", "Its elastic constants didn't settle whether the structure is mechanically stable, and these results are for it with its symmetry kept.", "The remaining notes are on the crystal's structure and ground state.", "In its magnetic order, a distortion shifts atoms by up to 0.03 Å, which is averaged out in the structure that is given.", "The ground state's bands, in r²SCAN, touch or overlap only slightly, and that functional can close a real gap.", "Spin–orbit coupling takes the ground state's density of states at the Fermi level from 0.10 to 0.14 per eV per atom."]}, "run_times": {"this_property": ["r²SCAN relaxation in a fixed cell, 7 runs (24 atoms, 200 k-points, spin-polarised): from 28 s (1 step) to 67 s (4 steps) on 16 vCPUs (AMD EPYC), summing to 5.3 min."]}}